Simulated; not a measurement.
{"formula": "Sc2Pt2Al3Si", "space_group": "Cm", "property": "optical response and colour of a metal", "method": {"name": "r²SCAN", "program": "dft", "known_error": "In our tests on 21 metals, its reflectance near 633 nm missed the measured one by 4 percentage points in the median, but by 19 to 28 in copper, TiN and AuAl₂, and in an earlier test by 38 in VN."}, "notes": ["The spectrum is that of independent particles, without local fields or spin–orbit coupling. The free electrons' damping isn't calculated, but taken as 0.1 eV. The transitions between bands are smeared by 0.1 eV, and their lifetimes, which would smooth peaks and dips, are left out.", "A reflectance is a flat surface's at normal incidence, and the colour is that of its mirror reflection in daylight. They and ε are means over polarisations. The film is free-standing and has that mean ε, and the sunlight is AM1.5G. The sphere is far smaller than the wavelength, and a value for a range is a mean over photon energy.", "The lowest plasmon is taken as the first energy at which ε₁ rises through zero with an ε₂ under 2, or under 5 if that zero is sharp. The strongest peak of energy loss can lie far higher. Over 8 eV ε₁ often grazes zero, so the plasmon can be many eV wide, and another zero could have counted. Its energy hasn't been tested against measurement."], "values": {"unscreened_plasma_energy_of_free_electrons_eV": 3.51, "least_unscreened_plasma_energy_over_polarisations_eV": 2.37, "polarisation_of_plasmon_and_onset": "in the direction in which the crystal conducts best", "lowest_plasmon_eV": 16.95, "interband_onset_eV": null, "reflectance_percent": {"450 nm": 49, "550 nm": 51, "633 nm": 54, "650 nm": 54}, "permittivity_at_633_nm": {"ε1": 1.3, "ε2": 22}, "interband_ε2": {"0.5 eV": 27, "0.75 eV": 23, "1 eV": 23, "1.25 eV": 26, "1.5 eV": 30, "2 eV": 21, "3 eV": 13, "5 eV": 9.0}, "colour_CIELAB": {"L*": 77, "a*": 1, "b*": 3, "C*": 3}, "sunlight_absorbed_by_an_opaque_piece_percent": 46, "daylight_through_a_10_nm_film_percent": 24, "width_of_hyperbolic_range_eV": 0.0, "absorption_of_a_small_sphere_in_water_um2_per_um3": {"400 to 700 nm": 15, "700 to 1350 nm": 4.6}, "mean_interband_ε2_from_800_to_2500_nm": 25}, "structure": {"cell": {"a": 9.725, "b": 4.168, "c": 6.617, "beta": 90.9}, "sites": [["Sc", "2a", 0, 0, 0], ["Sc", "2a", 0.1527, 0, 0.5117], ["Pt", "2a", 0.282, 0, 0.99], ["Pt", "2a", 0.8687, 0, 0.5124], ["Al", "2a", 0.4349, 0, 0.3003], ["Al", "2a", 0.4494, 0, 0.7019], ["Al", "2a", 0.714, 0, 0.2009], ["Si", "2a", 0.71, 0, 0.8012]], "relaxed_in": "r²SCAN", "starting_structure": "a calculated one from the Open Quantum Materials Database"}, "ground_state": {"method": "r²SCAN", "program": "dft", "energy_above_hull_meV_per_atom": 36, "magnetic_order": "none"}, "notes_on_the_results": {"notes": ["The free electrons' plasma energy is 3.51 eV (4.3 along b, 3.6 nearly perpendicular to the bc plane and 2.4 at 3° from c). The plasmon is given for light polarised in the direction in which the crystal conducts best. That polarisation's ε₁ first rises through zero at 1.16 eV, but with an ε₂ of 22 that is too damped to count as a plasmon. The lowest zero that is sharp, or has little loss, is the plasmon at 16.95 eV.", "Up to 8 eV, the mean ε₂ of the transitions between bands has a local peak of 30 at 1.5 eV. For light polarised in the direction in which the crystal conducts best, the ε₂ of the transitions between bands is already over 1 at 0.3 eV, the lowest energy that is looked at, so no onset is given. A clear window, in which it stays under 1 just above the plasmon, is looked for only where the plasmon lies under 5 eV.", "At 633 nm, by axis, ε is −1.6 + 24i at 32° from a, 1.7 + 17i along b and 3.7 + 24i at 33° from c. Depending on the polarisation, the reflectance runs from 49 to 58%, a contrast of 9 points.", "The absorption of a small sphere of it in water has no strong, clear peak between 0.5 and 5 eV, but rises to 50 μm² per μm³ by 5 eV. The sphere's plasmon needs ε₁ near −3.5 and a small ε₂.", "From 1.63 eV to 5.72 eV, ε₁ is negative for one polarisation and positive for another, and that is the widest of several such stretches. But to count as hyperbolic it has to be larger in size than ε₂ in both, and no such range is 0.05 eV wide. Within that stretch it comes nearest at 3.81 eV, where ε is −3.4 + 12i perpendicular to the ab plane and 3.9 + 13i along b."]}, "run_times": {"this_property": ["r²SCAN single point with independent-particle optics (8 atoms, 540 k-points, 270-point k-mesh for the optics, 97 bands, k·p interpolation between the k-points): 90 s on 4 vCPUs (AMD EPYC)."]}}